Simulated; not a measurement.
{"formula": "Al4Sb3As", "space_group": "P-43m", "property": "a dopant's or impurity's charge states, levels and formation energy", "of": {"defect": "Se on Sb's site"}, "series": ["Guests on Sb's site in Al4Sb3As (P-43m)", "Se on Sb's site in different crystals"], "results": {"r²SCAN+rVV10": {"method": {"name": "r²SCAN+rVV10 supercell at one k-point, searched from several starting structures in PBEsol, corrected for its size, and set against HSE06's band edges, with the energies of the states that are stable or nearly so from a larger supercell of 96 atoms at four k-points", "program": "VASP 6.6.1 for the supercells and the alignment of the band edges, and our DFT code for the host's permittivities, gap in HSE06 and competing phases, with our own scripts for the search, the relaxations and the size correction", "known_error": "As it's run here, 16 levels of single donors were 0.12 eV from measured ones on average, or 39% of their mean depth. It gave no value for 4 more, which may be the harder ones. The tests of the method as it's run here weren't blind: the calculation, and our rules for which values count, were refined after results on those cases had been seen, though nothing was fitted to them. With earlier builds and no larger supercell, a blind test missed our pass mark on 20 donors, whose depths were 0.15 eV from measured ones on average (75% of the mean depth). Formation energies were checked only for 8 interstitial 3d metals in Si, and were 0.43 eV (16%) from measured ones on average, and mostly too low.", "formation_energies": "They are VASP's, all raised by 0.02 eV, which is our DFT code's difference from it on single points at a charge of +1, each with its own elements. That is because VASP's PAW files here are lighter."}, "values": {"host_band_gap_in_HSE06_eV": 1.42, "stable_charges": [1, 0], "transition_levels": [{"charges": "+1/0", "rests_on": "a hydrogen-like model with r²SCAN's band mass", "above_valence_band_eV": 1.4, "below_conduction_band_eV": 0.02, "kind": "shallow donor"}], "formation_energy_with_fermi_level_at_valence_band_top_eV": {"+1": -0.33, "0": 1.07, "-1": 3.22}, "formation_energy_with_fermi_level_in_mid_gap_eV": 0.38, "growth_for_these_energies": {"favours_the_defect": "most", "chemical_potentials_from_elements_at_0_K_eV": {"Se": -1.65, "Sb": -0.48}, "in_equilibrium_with": ["the phases into which the crystal would decompose, in its place", "elemental Al", "solid AlSb from the Materials Project", "solid Al₂Se₃ from the Materials Project"]}}, "bader_charges": {"method": "Bader's partition of r²SCAN+rVV10's density in our DFT code, on VASP's structures and spins, in units of e. They are usually much smaller than formal charges.", "by_the_cell's_charge": {"+1": {"guest": -1.57, "atom_that_it_replaces": -1.87, "nearest_neighbours": [{"element": "Al", "count": 4, "mean_charge": 1.94, "in_the_perfect_crystal": 1.91}]}}}, "second_code": {"method": "Our DFT code repeated the stable states in r²SCAN+rVV10 as single points on VASP's structures and spins, with its own PAW files and its own energies of the elements. It then searched each for a lower electronic state, with the spin free and the atoms held. The structures, the band edges, any change in a larger supercell and any hydrogen-like estimate are taken from the first calculation, so those aren't checked.", "formation_energy_from_the_elements_in_mid_gap": {"VASP_eV": -0.81, "dft_eV": -0.79, "difference_as_percent": 2.0}, "search_by_charge": {"+1": "It found no state more than 0.05 eV lower."}}}, "HSE06": {"method": {"name": "HSE06 supercell at one k-point, with the atoms relaxed from where r²SCAN+rVV10 left them after a search in PBEsol, and corrected for its size, with r²SCAN+rVV10's changes of energy in a larger supercell of 96 atoms at four k-points", "program": "Our DFT code, after the semilocal runs in VASP 6.6.1, with our own scripts for the search, the relaxations and the size correction", "known_error": "As it's run here, 19 levels of single donors were 0.10 eV from measured ones on average, or 32% of their mean depth. It gave no value for 1 more, which may be the harder ones. The tests of the method as it's run here weren't blind: the calculation, and our rules for which values count, were refined after results on those cases had been seen, though nothing was fitted to them. With an earlier build of VASP, no larger supercell and the atoms held, a blind test missed our pass mark on 20 donors, whose depths were 0.13 eV from measured ones on average (59% of the mean depth)."}, "values": {"host_band_gap_eV": 1.42, "stable_charges": [1, 0], "transition_levels": [{"charges": "+1/0", "rests_on": "a hydrogen-like model with r²SCAN's band mass", "above_valence_band_eV": 1.4, "below_conduction_band_eV": 0.02, "kind": "shallow donor"}]}}, "DD-RSH-CAM": {"method": {"name": "DD-RSH-CAM supercell at one k-point, with the atoms relaxed from where r²SCAN+rVV10 left them after a search in PBEsol, and corrected for its size, with r²SCAN+rVV10's changes of energy in a larger supercell of 96 atoms at four k-points", "program": "Our DFT code, after the semilocal runs in VASP 6.6.1, with our own scripts for the search, the relaxations and the size correction", "known_error": "As it's run here, 20 levels of single donors were 0.15 eV from measured ones on average, or 50% of their mean depth, and mostly too deep. The tests of the method as it's run here weren't blind: the calculation, and our rules for which values count, were refined after results on those cases had been seen, though nothing was fitted to them. With an earlier build of VASP, no larger supercell and the atoms held, a blind test missed our pass mark on 17 donors, whose depths were 0.19 eV from measured ones on average (79% of the mean depth)."}, "values": {"host_band_gap_eV": 1.47, "stable_charges": [1, 0], "transition_levels": [{"charges": "+1/0", "rests_on": "a hydrogen-like model with r²SCAN's band mass", "above_valence_band_eV": 1.45, "below_conduction_band_eV": 0.02, "kind": "shallow donor"}]}}}, "agreement": "The functionals r²SCAN+rVV10, HSE06 and DD-RSH-CAM agree that this defect can turn positive (a donor level), and that it is stable at a charge of +1 and 0. A level counts here however deep it is, and needn't dope the crystal. The one level that can be compared is (+1/0): r²SCAN+rVV10, HSE06 and DD-RSH-CAM make it shallow by the same hydrogen-like model, and differ by under 1% of the gap. These results aren't independent: the hybrids start from r²SCAN+rVV10's structures and spins, or from each other's, and try no other charge, and r²SCAN+rVV10 takes HSE06's band edges.", "formation_energy_from_the_elements_in_mid_gap": {"about": "The guest comes from its element at 0 K, and any atom that it replaces returns to its own, so no compound limits their chemical potentials. The Fermi level is in the middle of HSE06's gap, and each method has its own lowest charge there. The elements have r²SCAN's structures and magnetic orders in each method, but for weak moments and moves worth under 0.05 eV, and any change that r²SCAN found in a larger supercell is added in each. Unless it's noted otherwise, the r²SCAN and rev-vdW-DF2 values are VASP's, shifted by our DFT code's difference from it on single points in r²SCAN. The HSE06 value comes from the same code and supercells as its levels, with no dispersion forces. The rev-vdW-DF2 value comes from single points in VASP on r²SCAN's structures and spins, at each charge within 0.5 eV of the lowest in r²SCAN. HSE06's and rev-vdW-DF2's formation energies haven't been checked against measurements.", "r²SCAN+rVV10": {"program": "VASP, shifted towards our DFT code", "charge": 1, "energy_eV": -0.79}, "HSE06": {"program": "our DFT code", "charge": 1, "energy_eV": -0.71, "by_charge_with_fermi_level_at_valence_band_top_eV": {"+1": -1.42}}, "rev-vdW-DF2": {"program": "VASP, shifted towards our DFT code", "charge": 1, "energy_eV": -0.85}, "agreement": {"on_the_sign": "they agree", "spread_eV": 0.14, "spread_as_percent_of_the_mean_size": 18}}, "explaining_quantities": {"about": "These are for the first supercell, and the charges that came out stable, except those whose energy is only an estimate. Each functional relaxes from the last one's structure, and stops once it's predicted to gain under 8 meV more (16 in r²SCAN, after its first step), so distances may be a few hundredths of an Å off its own minimum, or still the last one's. One k-point can split bonds that should be equal, by as much as 6% for a soft centre in a narrow gap, and so a splitting of that size doesn't show a real distortion. A guest's move off its site may be false too. Orbitals are Kohn–Sham ones at the supercell's one k-point, which misses the band edges, and count from that functional's own valence-band top with no correction for the cell's charge, so they aren't transition levels. The nearest atoms needn't all be bonded.", "host_band_edges_on_r²SCAN+rVV10's_structure_with_the_mean_potentials_aligned": {"r²SCAN+rVV10": {"valence_band_top_eV": 0.0, "conduction_band_bottom_eV": 1.13}, "HSE06": {"valence_band_top_eV": -0.26, "conduction_band_bottom_eV": 1.17}}, "host_static_permittivity_in_r²SCAN_principal_values": [11.3, 11.3, 11.3], "r²SCAN+rVV10": {"moments_and_shares": "within VASP's atomic spheres", "nearest_atoms_of_the_replaced_atom_Å": {"Al": [2.65, 2.65, 2.65, 2.65]}, "by_charge": {"+1": {"no_atom_moved_in_this_functional": true, "nearest_atoms_Å": {"Al": [2.59, 2.59, 2.59, 2.59]}, "guest_off_its_site_Å": 0.0, "largest_move_of_a_host_atom_Å": 0.06, "the_cell's_moment_μB": 0, "highest_filled_orbital": {"eV": -0.56, "percent_on_the_guest": 0}, "lowest_empty_orbital": {"eV": 1.51, "percent_on_the_guest": 7}}}}, "HSE06": {"moments_and_shares": "Hirshfeld's and Voronoi's, in our DFT code", "nearest_atoms_of_the_replaced_atom_Å": {"Al": [2.65, 2.65, 2.65, 2.65]}, "by_charge": {"+1": {"no_atom_moved_in_this_functional": true, "nearest_atoms_Å": {"Al": [2.58, 2.59, 2.59, 2.59]}, "guest_off_its_site_Å": 0.0, "largest_move_of_a_host_atom_Å": 0.06, "the_cell's_moment_μB": 0, "highest_filled_orbital": {"eV": -0.59, "percent_on_the_guest": 0}, "lowest_empty_orbital": {"eV": 1.85, "percent_on_the_guest": 4}}}}, "DD-RSH-CAM": {"moments_and_shares": "Hirshfeld's and Voronoi's, in our DFT code", "nearest_atoms_of_the_replaced_atom_Å": {"Al": [2.65, 2.65, 2.65, 2.65]}, "by_charge": {"+1": {"no_atom_moved_in_this_functional": true, "nearest_atoms_Å": {"Al": [2.59, 2.59, 2.59, 2.59]}, "guest_off_its_site_Å": 0.0, "largest_move_of_a_host_atom_Å": 0.06, "the_cell's_moment_μB": 0, "highest_filled_orbital": {"eV": -0.59, "percent_on_the_guest": 0}, "lowest_empty_orbital": {"eV": 1.9, "percent_on_the_guest": 4}}}}}, "structure": {"host": {"relaxed_in": "r²SCAN+rVV10", "relaxed_by": "our DFT code", "cell": {"a": 6.035}, "sites": [["Al", "4e", 0.2401, 0.2401, 0.2401], ["Sb", "3c", 0, 0.5, 0.5], ["As", "1a", 0, 0, 0]], "starting_structure": "an ordered model of a disordered alloy, made by putting other elements into a structure from the Materials Project or the Crystallography Open Database and relaxing it with the learned potential PET-OMat"}, "defect_in_r²SCAN+rVV10": {"supercell_vectors_Å": [[-6.035, -6.035, 6.035], [-6.035, 6.035, 6.035], [-6.035, 0.0, -12.07]], "the_16_nearest_atoms_from_the_guest_by_charge_Å": {"+1": [["Al", -1.42, 1.53, -1.53], ["Al", 1.42, 1.53, 1.53], ["Al", 1.43, -1.52, -1.54], ["Al", -1.42, -1.53, 1.54], ["As", -0.01, -2.97, -2.98], ["As", 0.02, -2.97, 2.99], ["As", 0.01, 2.99, -2.99], ["Sb", -2.99, -2.99, -0.02], ["As", -0.01, 2.99, 2.99], ["Sb", 2.99, -2.99, 0.02], ["Sb", -2.99, -0.02, -2.99], ["Sb", -2.99, 2.99, 0.02], ["Sb", 2.99, -0.01, 2.99], ["Sb", 3.0, 2.99, -0.02], ["Sb", -2.99, 0.02, 3.01], ["Sb", 3.0, 0.02, -3.01]]}}}, "notes": {"on all the methods": ["Charges from +1 to −1 were calculated, in a supercell of 48 atoms whose images lie 10.5 Å apart. There, at one mean-value k-point, away from Γ, VASP relaxed 15 defect structures with PBEsol, and then, with r²SCAN+rVV10, the best at each charge that the defect held. A relaxation stops, often at its first step in the second functional, once it is predicted to gain under 4 meV more in the first or 8 meV in the second (16 after its first step), and that gain is counted. One that runs out of steps may have up to 50 meV left. The size correction (after Kumagai and Oba) uses a static permittivity of 11.3. Of the structures in PBEsol, 4 began from random distortions, at a charge of +1. Where PBEsol left other forms near the best there, the lowest few were relaxed in r²SCAN+rVV10 too. Last, one in PBEsol began from the best structure of a nearby charge. That stage found no clearly lower state that is counted.", "At a charge of +1, it has 4 Al at 2.59 Å, where Sb had 4 Al at 2.65 Å.", "At a charge of −1 the extra electrons spread widely from each of the search's usual starting structures that settled in PBEsol, whose conduction band lies too low. So three distorted starting structures were relaxed again at a k-point where that band lies 0.26 eV higher. The lowest structure that kept those electrons localised was relaxed in r²SCAN+rVV10 at the usual k-point, and kept them there too.", "Only the nearest neighbours are listed, so longer bonds may be left out.", "Every value leaves out spin–orbit coupling, which in r²SCAN+rVV10 narrows the host's gap by 0.18 eV (16%).", "The host was relaxed with its symmetry kept. On a coarser k-mesh that both codes took, VASP's gap with the supercell's PAW files differs from our DFT code's in HSE06 by +0.018 eV (+1.3%), and in DD-RSH-CAM by +0.088 eV (+6.0%). The conduction-band bottom is set by our DFT code's gap, so depths below it from VASP's cells would change by as much against VASP's own.", "DD-RSH-CAM's share of exact exchange comes from the electronic permittivity in r²SCAN, and wasn't made self-consistent. Fitted to the screening in the random-phase approximation on r²SCAN's bands, its inverse range is 1.16 Å⁻¹.", "The search can still miss a lower structure. In 91 settled defects of a random sample, twelve further random starting structures at each charge that they held lowered the least energy at some Fermi level by over 0.1 eV in 11, in r²SCAN's first supercell. The median of those falls was 0.4 eV (17% of the gap), and the largest 1.9 eV. Counting unstable charges too, 27 of 424 states fell by over 0.1 eV. This record's values include no such further random structures.", "To scale any error here, 0.1 eV is 7% of this crystal's gap in HSE06. The tests and other runs of ours that the methods' notes cite mostly used earlier builds of the programs."], "on r²SCAN+rVV10": ["Aligned by the mean electrostatic potential, HSE06's valence-band top lies 0.26 eV below r²SCAN+rVV10's, and its conduction-band bottom 0.04 eV above r²SCAN+rVV10's, whose gap is 1.13 eV with the supercell's settings. Unless it is said below, a deep level stays put while those edges move, so its depth changes by that edge's shift.", "With r²SCAN+rVV10, VASP also relaxed the states that are stable or nearly so in a larger supercell, of 96 atoms whose images lie 14.8 Å apart, and corrected them likewise. That changed their energies by 0.00 eV at +1. In that cell they and the perfect crystal were last relaxed with four k-points in place of one, which by itself changed their energies by up to 0.02 eV. The results include those changes, while the structures are the first cell's. Any other charge takes the change of the nearest one that was repeated. Counting from the valence-band top, the first cell alone gave (+1/0) shallow, about 0.021 eV from the conduction-band bottom by a hydrogen-like model.", "The level (+1/0) is shallow: no deeper state of its electron was found by a search that began in PBEsol, and a hydrogen-like model with a calculated band mass of 0.2 free-electron masses binds it by roughly 0.021 eV. No negative state was found to be stable in the gap (though the crossing (+1/−1) lies only 0.35 eV inside the conduction band).", "At a charge of −1 it or the atoms near it can rearrange, but the best such structure that was found misses being stable by 0.73 eV where it comes nearest: it has 3 Al at 2.48 to 2.52 Å, where Sb had 4 Al at 2.65 Å (of which 1 Al is now 4.27 Å away), and one Al atom has moved 1.5 Å away from the defect's site.", "These energies put the crystal 26 meV per atom above its competing phases of other formulas, which is within the functional's error, so it is taken as level with them, which narrows the chemical potentials' range or fixes them.", "With the Fermi level less than 0.33 eV above the valence-band top its energy is below zero, so it would form until it had pushed the Fermi level back.", "The chemical potentials rest on energies at 0 K in r²SCAN+rVV10, by our DFT code, of the elements, the host and any competing phases, each relaxed within its symmetry and searched for lower magnetic states in small cells. Those phases were picked from lists of known and predicted crystals by earlier calculations and learned potentials' estimates, so one may have been missed. Unmeasured cells that seem to be only the host with a little of the guest weren't counted."], "on HSE06": ["Our DFT code then relaxed the perfect cell and three of the defect's structures in HSE06, on the same lattice but without dispersion forces. The perfect cell's atoms moved by up to 0.01 Å, which gained 0.00 eV, and the defect's structures were given the same moves beforehand. The valence-band top and the gap of 1.42 eV are HSE06's by our DFT code for the crystal's own cell, whose atoms were relaxed likewise, but on a k-mesh and with its symmetry kept. That hardly changed the gap.", "At each structure's end our DFT code searched for a lower electronic state, with the net spin free. The atoms were held in that search, so it can miss a state that is lower only once they have moved. For the states that count it found none more than 0.03 eV lower.", "With r²SCAN+rVV10, VASP also relaxed the states that are stable or nearly so in a larger supercell, of 96 atoms whose images lie 14.8 Å apart, and corrected them likewise. That changed their energies by 0.00 eV at +1. In that cell they and the perfect crystal were last relaxed with four k-points in place of one, which by itself changed their energies by up to 0.02 eV. HSE06 wasn't run in that cell, and its energies at those charges are given the same changes. Any other charge takes the change of the nearest one that was repeated.", "As the Fermi level rises through the gap, the defect's charge goes from +1 to 0. (+1/0) is shallow: no deeper state of its electron was found, and a hydrogen-like model with a calculated band mass of 0.2 free-electron masses binds it by roughly 0.021 eV. No negative state was found to be stable in the gap (though the crossing (+1/−1) lies only 0.32 eV inside the conduction band).", "Counting from the valence-band top, the study from r²SCAN+rVV10's energies, in the same gap, has (+1/0) shallow, about 0.021 eV from the conduction-band bottom by a hydrogen-like model.", "At a charge of −1 it can rearrange, but the best such structure that was found misses being stable by 0.67 eV where it comes nearest: it has 3 Al at 2.48 to 2.52 Å, where Sb had 4 Al at 2.65 Å (of which 1 Al is now 4.27 Å away), and one Al atom has moved 1.5 Å away from the defect's site.", "The defect's own relaxation in HSE06 gained 0.00 eV at +1, 0.00 eV at 0 and 0.01 eV at −1.", "A shallow level's depth isn't the hybrid's own, since the model takes the mass and permittivity that the study in r²SCAN used."], "on DD-RSH-CAM": ["Our DFT code then relaxed the perfect cell and three of the defect's structures in DD-RSH-CAM, on the same lattice but without dispersion forces. The perfect cell's atoms hardly moved. The valence-band top and the gap of 1.47 eV are DD-RSH-CAM's by our DFT code for the crystal's own cell, whose atoms were relaxed likewise, but on a k-mesh and with its symmetry kept. That hardly changed the gap. DD-RSH-CAM's share of exact exchange falls from 100% at short range to 10% at long range, which is the inverse of the crystal's electronic permittivity, and is half way between at 0.4 Å.", "At each structure's end our DFT code searched for a lower electronic state, with the net spin free. The atoms were held in that search, so it can miss a state that is lower only once they have moved. For the states that count it found none more than 0.03 eV lower.", "With r²SCAN+rVV10, VASP also relaxed the states that are stable or nearly so in a larger supercell, of 96 atoms whose images lie 14.8 Å apart, and corrected them likewise. That changed their energies by 0.00 eV at +1. In that cell they and the perfect crystal were last relaxed with four k-points in place of one, which by itself changed their energies by up to 0.02 eV. DD-RSH-CAM wasn't run in that cell, and its energies at those charges are given the same changes. Any other charge takes the change of the nearest one that was repeated.", "As the Fermi level rises through the gap, the defect's charge goes from +1 to 0. (+1/0) is shallow: no deeper state of its electron was found, and a hydrogen-like model with a calculated band mass of 0.2 free-electron masses binds it by roughly 0.021 eV. No negative state was found to be stable in the gap (though the crossing (+1/−1) lies only 0.29 eV inside the conduction band).", "Counting from the valence-band top, the study from r²SCAN+rVV10's energies, in HSE06's gap of 1.4 eV, has (+1/0) shallow, about 0.021 eV from the conduction-band bottom by a hydrogen-like model.", "At a charge of −1 it can rearrange, but the best such structure that was found misses being stable by 0.60 eV where it comes nearest: it has 3 Al at 2.47 to 2.51 Å, where Sb had 4 Al at 2.65 Å (of which 1 Al is now 4.25 Å away), and one Al atom has moved 1.5 Å away from the defect's site.", "The defect's own relaxation in DD-RSH-CAM gained 0.00 eV at +1, 0.00 eV at 0 and 0.01 eV at −1.", "A shallow level's depth isn't the hybrid's own, since the model takes the mass and permittivity that the study in r²SCAN used."]}, "run_times": ["HSE06 single point, with a search for lower states, in our DFT code (48 atoms): 87 s on 8 vCPUs (AMD EPYC).", "HSE06 relaxation, with a search for lower states, in our DFT code (48 atoms): 15 s on one H200.", "HSE06 band edges of the host in our DFT code (8 atoms): 7 s on 16 vCPUs (AMD EPYC).", "HSE06 relaxation of the host's own cell in our DFT code (8 atoms): 12 s on 8 vCPUs (Intel Xeon).", "HSE06 band edges of the host in our DFT code (8 atoms): 7 s on 8 vCPUs (AMD EPYC).", "HSE06 relaxation, with a search for lower states, in our DFT code, 3 runs (48 atoms): 114 to 218 s each on 8 vCPUs (AMD EPYC, Intel Xeon).", "DD-RSH-CAM single point, with a search for lower states, in our DFT code (48 atoms): 124 s on 8 vCPUs (AMD EPYC).", "DD-RSH-CAM relaxation, with a search for lower states, in our DFT code, 4 runs (48 atoms): 78 to 184 s each on 8 vCPUs (AMD EPYC).", "DD-RSH-CAM band edges of the host in our DFT code (8 atoms): 8 s on 16 vCPUs (AMD EPYC).", "DD-RSH-CAM relaxation of the host's own cell in our DFT code (8 atoms): 22 s on 8 vCPUs (Intel Xeon).", "DD-RSH-CAM band edges of the host in our DFT code (8 atoms): 44 s on 8 vCPUs (Intel Xeon).", "HSE06 single point of a reference in our DFT code, 2 runs (2 to 3 atoms): 17 to 18 s each on 8 vCPUs (AMD EPYC).", "r²SCAN+rVV10 single point, with a search for lower states, in our DFT code, 2 runs (48 atoms): 48 to 130 s each on 8 vCPUs (Intel Xeon).", "r²SCAN+rVV10 single point of a reference in our DFT code, 2 runs (2 to 3 atoms): 3 to 10 s each on 8 vCPUs (AMD EPYC)."]}